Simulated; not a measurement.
{"formula": "LaNi2Zn", "space_group": "R-3m", "property": "electric field gradients and quadrupole couplings", "method": {"name": "r²SCAN", "program": "our DFT code", "known_error": "In our tests on 74 crystals, 83 quadrupole couplings of various elements lay typically 10% from the measured ones, and within 25% four times in five, though small ones can be far off."}, "notes": ["The gradients are for atoms at rest. Vzz is the tensor's principal value of largest size. A coupling is the size of eQVzz/h, for the isotope's tabulated quadrupole moment Q (Stone, IAEA, INDC(NDS)-0833, 2021).", "The gradient at Ni is less sure than the known error says. In our repeats of gradients over 0.3 × 10²¹ V/m² that passed our other checks, our DFT code's and VASP's sizes differed by over a quarter at 17 of 48 sites of Ni and 12 of 44 of Ir, against 4% of all others."], "caution": "Some of these results are doubtful; see the notes after them.", "structure": {"cell": {"a": 4.187, "c": 14.201}, "sites": [["La", "3a", 0, 0, 0], ["Ni", "6c", 0, 0, 0.1934], ["Zn", "3b", 0, 0, 0.5]], "relaxed_in": "r²SCAN", "starting_structure": "a calculated one from the Open Quantum Materials Database"}, "values": {"sites": {"La": {"Vzz_1e21_V_per_m2": -7.59, "asymmetry": 0.0, "Vzz_axis": "along c (towards a neighbouring Ni)", "isotope": "139La", "quadrupole_coupling_size_MHz": 37.8, "highest_NQR_line_MHz": 8.1}, "Ni": {"Vzz_1e21_V_per_m2": 5.8, "asymmetry": 0.0, "isotope": "61Ni", "quadrupole_coupling_size_MHz": 22.7, "highest_NQR_line_MHz": 11.4}, "Zn": {"Vzz_1e21_V_per_m2": 9.44, "asymmetry": 0.0, "isotope": "67Zn", "quadrupole_coupling_size_MHz": 27.8, "highest_NQR_line_MHz": 8.35}}}, "ground_state": {"method": "r²SCAN", "program": "our DFT code", "energy_above_hull_meV_per_atom": 0, "magnetic_order": "none"}, "notes_on_the_results": {"notes": ["At Ni and Zn, a coarser mesh of k-points may change the gradient by up to a quarter, or by 0.04 × 10²¹ V/m² where it is small."]}, "run_times": {"this_property": ["Our DFT code, r²SCAN single point with electric field gradients (4 atoms, 15,680 k-points): 29 s on 16 vCPUs (AMD EPYC).", "Our DFT code, r²SCAN single point with electric field gradients (4 atoms, 5,600 k-points): 39 s on 4 vCPUs (AMD EPYC).", "Together these used 10 vCPU-minutes."]}}